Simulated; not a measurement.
{"formula": "Ta3VB8", "space_group": "P6/mmm", "property": "plasma frequency and Fermi velocity", "method": {"name": "r²SCAN", "program": "The DFT code and BoltzTraP2 26.3.1", "known_error": "In our tests on 28 metals, its plasma frequencies missed the measured ones by 13% in the median and were mostly too high, most of all in the magnets Fe and FeSn, at 1.7 and 2.6 times the measured."}, "notes": ["BoltzTraP2 interpolated the bands from 8100 irreducible k-points. The sums over the Fermi surface are at 300 K, without spin–orbit coupling. The plasma frequency is Drude's, unscreened. All electrons are taken to have one mean free path λ, which isn't calculated. Correlations that make electrons heavier are left out.", "These are the figures of the magnetic order that is given, and can change much with that order."], "caution": "The crystal's structure or ground state is in some doubt; see the notes after the results.", "structure": {"cell": {"a": 3.068, "c": 12.931}, "sites": [["Ta", "1a", 0, 0, 0], ["Ta", "2e", 0, 0, 0.2572], ["V", "1b", 0, 0, 0.5], ["B", "4h", "1/3", "2/3", 0.1289], ["B", "4h", "1/3", "2/3", 0.385]], "relaxed_in": "r²SCAN", "starting_structure": "a calculated one, made by putting other elements into a structure from the Materials Project or the Crystallography Open Database and relaxing it with the learned potential PET-OMat"}, "values": {"plasma_frequency_eV": 6.59, "rms_fermi_velocity_1e5_m_per_s": 6.55, "resistivity_times_mean_free_path_1e-16_ohm_m2": 7.87, "lowest_plasma_frequency_eV": 6.1, "highest_plasma_frequency_eV": 6.82, "resistivity_times_mean_free_path_along_best_axis_1e-16_ohm_m2": 7.26, "resistivity_times_mean_free_path_along_worst_axis_1e-16_ohm_m2": 9.45}, "ground_state": {"method": "r²SCAN", "program": "dft", "energy_above_hull_meV_per_atom": 54, "magnetic_order": "antiferromagnetic", "kind_of_order_is_decided_in_this_method": false}, "notes_on_the_results": {"notes": ["The plasma frequency is 6.82 eV in the ab plane and 6.10 along c, with a root mean square of 6.59. On their own k-mesh, these sums have 0.34 states per eV and atom at the Fermi level.", "The resistivity times λ is 7.26 × 10⁻¹⁶ Ω m² in the ab plane and 9.45 along c, with a harmonic mean of 7.87.", "The remaining notes are on the crystal's structure and ground state.", "The magnetic order is undecided, since the lowest states are too close to rank with confidence. Only some starts reach its moments, and DFT often gives such a metal moments that the real one lacks, so this one's may not be real."]}, "run_times": {"this_property": ["r²SCAN single point with band energies, 27 runs (24 atoms, 512 k-points, spin-polarised): from 39 s (bands at 190 k-points) to 86 s (bands at 590 k-points) on 16 vCPUs (AMD EPYC), summing to 31 min.", "BoltzTraP2, band interpolation and Boltzmann transport, 5 runs (24 atoms, 20 bands): from 10 s (78 irreducible k-points) to 63 s (2,976 irreducible k-points) on 4 vCPUs (Intel Xeon), summing to 1.9 min.", "BoltzTraP2, band interpolation and Boltzmann transport (24 atoms, 20 bands, 8,100 irreducible k-points): 4.0 min on 32 vCPUs (Intel Xeon).", "Together these used 11 vCPU-hours."]}}